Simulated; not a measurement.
{"formula": "YPtP", "space_group": "P-6m2", "property": "electron–phonon coupling and superconductivity", "method": {"name": "Harmonic phonons and their coupling to the electrons by linear response in r²SCAN, without spin–orbit coupling, and then the isotropic Eliashberg equations, with an assumed μ* of 0.13, the conventional value (arXiv:cond-mat/9604124), which we take at the phonons' root mean square energy", "program": "dft", "known_error": "In our tests on 39 superconductors it gave 0.3 to 5.5 times the measured transition temperature, and typically 1.3 times, on 20 its λ was typically 1.5 times the value inferred from experiment, and a few metals that hardly superconduct, or don't, got transitions of up to 12 K."}, "notes": ["The mesh of phonons stands for a supercell 12 Å wide. The electrons' smearing of 0.4 eV, with which the phonons were calculated, can hide a weak charge-density wave. For the sums over the Fermi surface, the phonons and their coupling were interpolated onto a much denser mesh.", "Spin–orbit coupling is left out, which may matter with Pt.", "Our own script gets the gap at 0 K, which is Δ and not 2Δ, from the isotropic transition by Mitrović's fit, the coherence length from that gap, and the penetration depth from λ and the plasma energy, as means over directions for a crystal without defects."], "caution": "Some of these results are doubtful; see the notes after them.", "values": {"electron_phonon_coupling_lambda": 0.41, "lambda_by_the_element_that_moves": {"Y": 0.13, "Pt": 0.15, "P": 0.12}, "three_lowest_branches_share_of_lambda_percent": 42, "most_strongly_coupled_share_of_the_zone_that_gives_half_of_lambda_percent": 35, "superconducting_temperature_K": 0.3, "superconducting_temperature_at_other_mu_star_K": {"0.10": 0.69, "0.16": 0.1}, "superconducting_temperature_anisotropic_K": 0.46, "superconducting_temperature_by_mcmillans_formula_K": 0.36, "superconducting_temperature_by_allen_and_dynes_formula_K": 0.37, "superconducting_gap_meV": 0.046, "london_penetration_depth_nm": 55, "coherence_length_nm": 1900, "sommerfeld_coefficient_with_phonon_enhancement_mJ_per_K2_per_mol_of_formula_units": 3.5, "states_of_both_spins_at_fermi_level_per_eV_per_atom": 0.36, "plasma_energy_eV": 4.2, "root_mean_square_fermi_speed_1e6_m_per_s": 0.61, "coupling_weighted_logarithmic_mean_phonon_energy_meV": 15, "coupling_weighted_root_mean_square_phonon_energy_meV": 19, "lambda_times_mean_square_phonon_energy_meV2": 150, "phonon_energy_below_which_half_of_lambda_lies_meV": 15, "highest_phonon_energy_meV": 46}, "structure": {"cell": {"a": 4.101, "c": 3.92}, "sites": [["Y", "1a", 0, 0, 0], ["Pt", "1d", "1/3", "2/3", 0.5], ["P", "1f", "2/3", "1/3", 0.5]], "relaxed_in": "r²SCAN", "starting_structure": "a calculated one from the Materials Project"}, "ground_state": {"method": "r²SCAN", "program": "dft", "energy_above_hull_meV_per_atom": 0, "magnetic_order": "none"}, "notes_on_the_results": {"notes": ["The anisotropic transition temperature is from equations that let the gap vary over the Fermi surface, and follow the density of states away from the Fermi level. At a quarter of that temperature, the middle 90% of the states at the Fermi level have gaps of 0.037 to 0.084 meV, a spread of 76% of their mean. With a transition under 1 K, that spread is unsure, and isn't among the values.", "With an eighth of the points on the mesh for the Fermi surface, λ comes out 2% higher, and the transition within 0.1 K. The full mesh's density of states is within 3% of the converged one. The phonons' own mesh wasn't refined. The phonons were calculated directly at none of the wavevectors that would double the primitive cell, so an instability there could be missed."]}, "run_times": {"this_property": ["r²SCAN single point (3 atoms, 6×6×6 k-mesh): 4 s on 4 vCPUs (AMD EPYC).", "r²SCAN relaxation (3 atoms, 810 k-points, 4 steps): 11 s on 4 vCPUs (AMD EPYC).", "r²SCAN relaxation (3 atoms, 4,352 k-points, 4 steps): 11 s on 16 vCPUs (AMD EPYC).", "r²SCAN DFPT electron–phonon coupling with its ground state, Boltzmann resistivity and Eliashberg equations (3 atoms, 9×9×9 k-mesh, 3×3×3 q-mesh, 26×26×26 fine k- and q-mesh): 11 min on 16 vCPUs (AMD EPYC).", "Together these used 3.0 vCPU-hours."]}}